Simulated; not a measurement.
{"reaction": "Sr(Me-amd)2 → Sr(Me-amd) + Me-amd", "what": "Loss of Me-amd from bis(N,N'-dimethylacetamidinato)strontium as a radical, in the gas", "ligands": {"Me-amd": "N,N'-dimethylacetamidinato"}, "about": "Each species is calculated as one uncharged molecule in vacuum, in its lowest form found, whatever its form in a real solid, liquid or vapour. Molecules are chosen to fill series, and some have never been made.", "series": ["Loss of Me-amd from M(Me-amd)2 as a radical, in the gas", "Loss of X from SrX2 as a radical, in the gas"], "method": {"program": "The DFT code, in Gaussian basis sets, with all electrons and scalar relativity (X2C).", "structures": "Shapes, conformers and spins were searched with the learned potential OrbMol-v2. The lowest few of each spin were then relaxed in PBE0-D3(BJ), which also gave the harmonic vibrations. That used x2c-TZVPPall on C and H, and the energies' basis on other atoms.", "energies": "Single points on those structures, each with a search for lower electronic states, in x2c-TZVPPall (quadruple zeta from K on) with added diffuse functions, and with no counterpoise correction. Open shells are unrestricted, and so is a singlet where that lowers it. Each species has the spin that is lowest in ωB97M-V, which is the main method. ωB97M(2) is a double hybrid.", "CCSD(T)": "On restricted Hartree–Fock orbitals, in x2c-TZVPPall, plus MP2's change on going to x2c-QZVPPall with added diffuse functions. Hf to Hg instead have cc-pwCVTZ-PP and cc-pwCVQZ-PP, with core potentials. The valence is correlated, with any shells just under it, and the rest is frozen. It isn't extrapolated to a complete basis. Where CCSD(T)'s reference wasn't Hartree–Fock's lowest determinant, both runs of MP2 kept that reference, by maximum overlap. ", "thermal_terms": "An ideal gas at 1 bar, of rigid rotors with PBE0-D3(BJ)'s unscaled harmonic vibrations. The entropy of modes under about 100 cm⁻¹ is damped by Grimme's formula. Only one conformer counts, so entropies and free energies of floppy molecules are rough. All the methods share these terms, and the spin–orbit shift.", "charges_and_bond_orders": "Intrinsic charges and spin populations come from the DFT code's own form of intrinsic atomic orbitals, and bond orders are Wiberg–Mayer indices in similar orbitals.", "spin_orbit_coupling": "Its shift is that of self-consistent two-component PBE0, in a triple-zeta basis with spin–orbit core potentials on heavy atoms. A light degenerate radical has its first-order lowering instead, and a free F, Cl or Br atom has its hydride's shift plus that lowering (an atom's from the DFT code's built-in PBE atom)."}, "check_against_measurements": "This reaction counts as unchecked, as the check had too few cases like it. On 36 measured main-group bond enthalpies (nearly all to H, halogens or alkyls, and none of them to Ga or In), ωB97M-V is off by a mean of 10 kJ/mol (3.1%), and passes the marks that were set beforehand.", "check_of_the_search": "Of 139 random reactions that were searched again, with 2.5 times the effort and other random starts, 0 of 263 species and 2 of 32 saddles came out over 4 kJ/mol lower. The largest fall in a barrier was 41 kJ/mol (13%). The reaction enthalpies moved by a mean of 0.1 kJ/mol (0.04%). That leaves out 1 whose repeat hadn't ended.", "doubts": ["Some of these results are doubtful; see the notes after them."], "products_less_reactants": {"enthalpy_at_298_K_kJ_per_mol": {"ωB97M-V": 400.4, "PBE0-D3(BJ)": 376.7, "r²SCAN-D4": 371.8, "ωB97M(2)": 392.3, "CCSD(T)": 401.7}, "agreement": "The 5 values agree on its sign. They span 30 kJ/mol, or 7% of ωB97M-V's.", "its_parts_kJ_per_mol": {"ωB97M-V electronic energy": 409.1, "spin–orbit shift": 0.0, "PBE0-D3(BJ) zero-point energy": -7.8, "heating to 298 K": -0.9}, "PBE0-D3(BJ)_entropy_at_298_K_J_per_mol_K": 203, "ωB97M-V_Gibbs_energy_at_1_bar_kJ_per_mol": {"298 K": 340, "500 K": 296, "700 K": 253}, "D3(BJ)_dispersion's_part_of_PBE0's_value_kJ_per_mol": 9.6}, "the_broken_bond_in_PBE0-D3(BJ)": {"ligand": "Me-amd", "binds": "by 2 of its 2 possible donor atoms", "distances_Å": {"Sr–N": [2.477, 2.48]}, "sum_of_those_bonds'_orders": 0.34, "ligand's_intrinsic_charge_e": -0.9, "ligand's_Bader_charge_e": -0.82, "electronic_energy_to_part_the_unrelaxed_fragments_kJ_per_mol": 409, "their_relaxation_afterwards_kJ_per_mol": {"the rest": -2, "the ligand": -23}}, "ceilings_on_the_rate": {"method": "A rough ceiling, as no path was searched: the equilibrium constant, times the rate at which the two products would rejoin if every collision of hard spheres 5 Å across did so, and at most kT/h. A barrier to rejoining, a change of spin or the need to line up makes the real rate lower, perhaps by powers of ten. It's the forward rate alone, in the high-pressure limit, so a small molecule at a reactor's pressure can be far slower, and a surface far faster. The rates aren't checked against measurements, and an error of 10 kJ/mol changes one 8-fold at 300 °C. The methods share their entropies, whose error can be tenfold too, and isn't in the spread.", "200 °C": {"log10_of_the_rate_per_s": {"ωB97M-V": -23.7, "PBE0-D3(BJ)": -21.0, "r²SCAN-D4": -20.5, "ωB97M(2)": -22.8, "CCSD(T)": -23.8}, "spread_across_methods_in_powers_of_ten": 3.3, "in_ωB97M-V": {"set_by": "the products' parting", "ΔH_kJ_per_mol": 398, "log10_of_the_prefactor_of_exp(−ΔH/RT)_per_s": 20.3}}, "300 °C": {"log10_of_the_rate_per_s": {"ωB97M-V": -15.9, "PBE0-D3(BJ)": -13.8, "r²SCAN-D4": -13.3, "ωB97M(2)": -15.2, "CCSD(T)": -16.0}, "spread_across_methods_in_powers_of_ten": 2.7, "in_ωB97M-V": {"set_by": "the products' parting", "ΔH_kJ_per_mol": 397, "log10_of_the_prefactor_of_exp(−ΔH/RT)_per_s": 20.3}}, "400 °C": {"log10_of_the_rate_per_s": {"ωB97M-V": -10.5, "PBE0-D3(BJ)": -8.6, "r²SCAN-D4": -8.3, "ωB97M(2)": -9.8, "CCSD(T)": -10.6}, "spread_across_methods_in_powers_of_ten": 2.3, "in_ωB97M-V": {"set_by": "the products' parting", "ΔH_kJ_per_mol": 396, "log10_of_the_prefactor_of_exp(−ΔH/RT)_per_s": 20.2}}}, "species": [{"species": "Sr(Me-amd)2", "name": "bis(N,N'-dimethylacetamidinato)strontium", "formula": "C8H18N4Sr", "spin": "singlet", "starts_relaxed": {"by the learned potential": 32, "by DFT, until clearly higher": 1}, "in_PBE0-D3(BJ)": {"bonds_to_the_centre": [{"ligand": "Me-amd", "count": 2, "binds": "by 2 of its 2 possible donor atoms", "distances_Å": {"Sr–N": [2.477, 2.48]}, "sum_of_those_bonds'_orders": 0.34, "ligand's_intrinsic_charge_e": -0.9}], "angles_degrees": {"N–Sr–N": [55, 142]}, "centre's_charge_e": {"intrinsic": 1.79, "Bader": 1.64}, "dipole_moment_D": 0.02, "highest_filled_level_eV": -5.18, "orbital_gap_eV": 4.66, "zero_point_energy_kJ_per_mol": 683.8, "entropy_at_298_K_J_per_mol_K": 567, "strongest_harmonic_infrared_bands_[cm⁻¹,km/mol]": [[1227, 223], [1430, 398], [1574, 1101], [2969, 542], [3090, 154]], "atoms_Å": "Sr 0.000 0.000 0.000; C 2.763 2.434 -0.762; N 2.096 1.167 -0.626; C 2.735 0.040 -0.920; C 4.163 0.026 -1.403; N 2.076 -1.107 -0.777; C 2.744 -2.340 -1.087; H 3.081 2.656 -1.791; H 3.649 2.537 -0.120; H 2.075 3.231 -0.472; H 4.225 -0.466 -2.375; H 4.587 1.022 -1.492; H 4.783 -0.555 -0.718; H 2.063 -3.174 -0.909; H 3.636 -2.524 -0.471; H 3.065 -2.414 -2.137; C -3.512 0.143 -1.339; N -2.452 0.062 -0.371; C -2.733 -0.022 0.924; C -4.149 -0.036 1.441; N -1.718 -0.097 1.781; C -1.996 -0.190 3.187; H -4.147 1.033 -1.223; H -3.077 0.201 -2.339; H -4.177 -0.732 -1.338; H -4.887 0.051 0.649; H -4.299 0.783 2.147; H -4.337 -0.961 1.991; H -2.538 0.680 3.587; H -1.055 -0.251 3.737; H -2.580 -1.080 3.462"}}, {"species": "Sr(Me-amd)", "name": "(N,N'-dimethylacetamidinato)strontium", "formula": "C4H9N2Sr", "spin": "doublet", "⟨S²⟩_in_ωB97M-V": 0.75, "starts_relaxed": {"by the learned potential": 24, "by DFT, until clearly higher": 1}, "in_PBE0-D3(BJ)": {"bonds_to_the_centre": [{"ligand": "Me-amd", "count": 1, "binds": "by 2 of its 2 possible donor atoms", "distances_Å": {"Sr–N": [2.42, 2.423]}, "sum_of_those_bonds'_orders": 0.37, "ligand's_intrinsic_charge_e": -0.94}], "angles_degrees": {"N–Sr–N": [56]}, "centre's_charge_e": {"intrinsic": 0.94, "Bader": 0.81}, "centre's_intrinsic_spin_population": 0.93, "dipole_moment_D": 1.91, "highest_filled_level_eV": -3.21, "orbital_gap_eV": 1.94, "zero_point_energy_kJ_per_mol": 341.9, "entropy_at_298_K_J_per_mol_K": 408, "strongest_harmonic_infrared_bands_[cm⁻¹,km/mol]": [[1238, 102], [1429, 78], [1514, 62], [1572, 243], [2981, 241]], "atoms_Å": "Sr 0.000 0.000 0.000; C 3.137 -1.714 0.948; N 2.288 -0.689 0.403; C 2.805 0.394 -0.164; C 4.286 0.629 -0.274; N 1.945 1.286 -0.646; C 2.435 2.479 -1.279; H 3.777 -1.361 1.766; H 3.789 -2.182 0.199; H 2.512 -2.510 1.359; H 4.570 0.740 -1.323; H 4.871 -0.175 0.162; H 4.552 1.564 0.224; H 3.050 2.279 -2.167; H 3.035 3.112 -0.609; H 1.589 3.084 -1.610"}}, {"species": "Me-amd", "name": "the neutral radical of the N,N'-dimethylacetamidinato ligand", "formula": "C4H9N2", "smiles": "C[N]C(C)=NC", "spin": "doublet", "⟨S²⟩_in_ωB97M-V": 0.786}], "notes_on_the_results": {"doubts": ["The DFT code warned of Me-amd in CCSD(T) (reference not lowest), so that method's value is less sure."]}, "run_times": ["search over shapes, conformers and spins, with the learned potential OrbMol-v2, 3 runs (15 to 31 atoms): 58 to 234 s each on 4 vCPUs (AMD EPYC).", "PBE0-D3(BJ) relaxations and vibrations, in the DFT code (31 atoms): 364 s on 16 vCPUs (Intel Xeon).", "single points in four functionals, with PBE0's charges and bond orders, in the DFT code (31 atoms): 230 s on 16 vCPUs (AMD EPYC).", "PBE0-D3(BJ) relaxations and vibrations, in the DFT code (16 atoms): 337 s on 8 vCPUs (AMD EPYC).", "single points in four functionals, with PBE0's charges and bond orders, in the DFT code (16 atoms): 377 s on 8 vCPUs (AMD EPYC).", "PBE0-D3(BJ) relaxations and vibrations, in the DFT code (15 atoms): 69 s on 4 vCPUs (AMD EPYC).", "single points in four functionals, with PBE0's charges and bond orders, in the DFT code (15 atoms): 68 s on 4 vCPUs (AMD EPYC).", "PBE0 single points without and with spin–orbit coupling, in the DFT code (31 atoms): 32 s on 16 vCPUs (AMD EPYC).", "CCSD(T) in a triple-zeta basis, and MP2 in a quadruple-zeta one, in the DFT code (31 atoms): 49 s on one H200.", "PBE0 single points without and with spin–orbit coupling, in the DFT code, 2 runs (15 to 16 atoms): 29 to 214 s each on 4 vCPUs (AMD EPYC).", "CCSD(T) in a triple-zeta basis, and MP2 in a quadruple-zeta one, in the DFT code, in which at least one calculation stopped for want of memory (16 atoms): 321 s on 16 vCPUs (AMD EPYC).", "CCSD(T) in a triple-zeta basis, and MP2 in a quadruple-zeta one, in the DFT code (16 atoms): 1,346 s on 32 vCPUs (Intel Xeon).", "CCSD(T) in a triple-zeta basis, and MP2 in a quadruple-zeta one, in the DFT code, 2 runs (15 atoms): 464 to 522 s each on 16 vCPUs (AMD EPYC).", "PBE0-D3(BJ) single points of the two unrelaxed fragments, in the DFT code (16 atoms): 19 s on 8 vCPUs (AMD EPYC)."]}